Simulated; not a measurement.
{"formula": "Hf4C2BiSe", "space_group": "P-6m2", "property": "orbital make-up of the electronic states", "method": {"name": "r²SCAN, with Löwdin's projections of the states", "program": "our DFT code", "known_error": "In our tests on 61 crystals, our DFT code and VASP agreed within 0.05 eV on a centre and 1 point on a share nine times in ten, but another choice of orbitals often changes a share by 10 to 60% of itself, and typically moves a centre by 0.1 eV, or by 0.3 for an early metal's d and 0.7 for a metal's p."}, "notes": ["Our DFT code projects the states on free atoms' orbitals, made orthogonal by Löwdin's method, and our own script averages over energy, so counts and shares are approximate.", "A shell's centre is the mean energy of the middle 80% of its filled states, over all its element's atoms, and its marks are the means around their 10% and 90% points. Its count includes its share of the bonds, so a formally empty shell has one too.", "Energies are from the Fermi level, and states are counted down to −17 eV. A shell may have gaps between its marks, so its centre is a mean and needn't be a level. Weight in a distant band can pull a mark far out, and the centre too.", "Densities of states are of both spins, and are converged to about 5%, except beside narrow peaks and in dips. Those at the Fermi level are averaged over about 0.1 eV, so beside a steep edge they take in its tail.", "The rest of the states lies in shells that aren't named, such as most elements' outer s, or in no orbital, as between the atoms. Most metals' empty p shells aren't projected on, so their neighbours' counts and shares take in part of that weight.", "These states are calculated without spin–orbit coupling, which would split Bi 6p, Hf 5d and Se 4p."], "structure": {"cell": {"a": 3.44, "c": 13.268}, "sites": [["Hf", "2g", 0, 0, 0.3544], ["Hf", "2h", "1/3", "2/3", 0.1782], ["C", "2i", "2/3", "1/3", 0.2663], ["Bi", "1a", 0, 0, 0], ["Se", "1d", "1/3", "2/3", 0.5]], "relaxed_in": "r²SCAN", "starting_structure": "a calculated one from the Open Quantum Materials Database"}, "values": {"filled_shells": {"Hf 5d": {"electrons_per_atom": 3.0, "centre_eV": -3.71, "lower_mark_eV": null, "upper_mark_eV": -0.7}, "C 2p": {"electrons_per_atom": 3.4, "centre_eV": -4.02, "lower_mark_eV": -5.8, "upper_mark_eV": -3.0}, "Bi 6s": {"electrons_per_atom": 1.7, "centre_eV": -11.83, "lower_mark_eV": -13.5, "upper_mark_eV": -7.5}, "Bi 6p": {"electrons_per_atom": 3.4, "centre_eV": -3.72, "lower_mark_eV": -6.8, "upper_mark_eV": -1.0}, "Se 4p": {"electrons_per_atom": 4.5, "centre_eV": -5.08, "lower_mark_eV": -7.0, "upper_mark_eV": -2.8}}, "states_at_the_fermi_level_per_eV_per_atom": 0.28, "mean_states_per_eV_per_atom_in_ranges_from_the_fermi_level": {"−1.5 to 0 eV": 0.29, "−0.3 to 0 eV": 0.25, "0 to 0.3 eV": 0.34, "0 to 1.5 eV": 0.41}, "shares_at_the_fermi_level_percent": {"Hf 5d": 66, "Bi 6p": 23, "C 2p": 5, "Se 4p": 1, "Bi 6s": 1, "the rest": 4}, "states_at_the_fermi_level_per_eV_per_atom_of_its_element": {"Hf 5d": 0.37, "C 2p": 0.052, "Bi 6s": 0.018, "Bi 6p": 0.51, "Se 4p": 0.031}}, "ground_state": {"method": "r²SCAN", "program": "our DFT code", "energy_above_hull_meV_per_atom": 14, "magnetic_order": "none"}, "notes_on_the_results": {"notes": ["Part of Hf 5d lies far down, among the s bands, which pull its lower mark down to −9.7 eV, so that isn't given as a value.", "Within 1.5 eV of the Fermi level the density of states, per eV and atom and averaged over about 0.1 eV, is highest (0.54) at +1.30 eV. Within 1.5 eV of the Fermi level it is lowest (0.24) at the lower end of that range."]}, "run_times": {"this_property": ["Our DFT code, r²SCAN single point with density of states (8 atoms, 432 k-points, 2,420-point k-mesh for the density of states): 2.5 min on 4 vCPUs (AMD EPYC)."]}}